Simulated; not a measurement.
{"formula": "RbClO4", "space_group": "F-43m", "property": "piezoelectric response", "method": {"name": "r²SCAN, from the Berry phases and stresses of strained cells, the Born charges and the vibrations at Γ, at 0 K", "program": "dft", "known_error": "In our tests of r²SCAN on three crystals like wurtzite, d₃₃ was 2 to 20% from the measured one, and a soft crystal's coefficients, or those whose electrons' and atoms' parts largely cancel, can be much further off."}, "notes": ["The remaining notes are on the crystal's structure and ground state.", "A real form can lie above another if it is made at high pressure or temperature. DFT can also misrank two forms, as r²SCAN puts rutile above anatase, and hcp Co above bcc.", "The gap in r²SCAN is typically 20 to 30% too narrow, by our tests."], "caution": "Some of these results are doubtful; see the notes after them.", "structure": {"cell": {"a": 7.614}, "sites": [["Rb", "4a", 0, 0, 0], ["Cl", "4b", 0.5, 0.5, 0.5], ["O", "16e", 0.39, 0.39, 0.39]], "relaxed_in": "r²SCAN", "starting_structure": "a calculated one from the Materials Project"}, "values": {"largest_longitudinal_e_C_per_m2": null, "largest_longitudinal_d_pC_per_N": null, "largest_shear_d_pC_per_N": null, "size_of_hydrostatic_d_pC_per_N": null, "largest_longitudinal_g_mV_m_per_N": null, "largest_thickness_coupling_k2_percent": null, "largest_shear_thickness_coupling_k2_percent": null, "largest_clamped_film_e31f_C_per_m2": null, "largest_harvesting_figure_GPa": null, "e_C_per_m2": null, "d_pC_per_N": null}, "ground_state": {"method": "r²SCAN", "program": "dft", "energy_above_hull_meV_per_atom": 53, "magnetic_order": "none"}, "notes_on_the_results": {"notes": ["No reliable coefficients were found. A vibration at Γ is imaginary, at 44i cm⁻¹, so in r²SCAN the crystal would distort, unless zero-point motion or heat holds it. The response to a strain is given only at a minimum. That vibration's kinetic energy is 100% O. Moving the atoms along the vibration at 44i cm⁻¹ would lower the space group to I-4, R3 or Cm, or further, depending on how its components are combined.", "The remaining notes are on the crystal's structure and ground state.", "Another structure of this formula, a measured one (COD 5910290) in space group Pnma, lies 35 meV per atom below the crystal."]}, "run_times": {"this_property": ["r²SCAN DFPT Γ-point phonons, permittivity and Born charges with their ground state (6 atoms, 5×5×5 k-mesh, further k-points of its own for the field's response): 15 s on 4 vCPUs (Intel Xeon)."]}}